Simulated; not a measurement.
{"formula": "TlV(SO4)2", "space_group": "P-3", "property": "orbital make-up of the electronic states", "method": {"name": "r²SCAN+U (U = 1 eV on V), with Löwdin's projections of the states", "program": "our DFT code", "known_error": "In our tests on eleven compounds of Cr to Ni, VASP's U, which acts on other orbitals than our DFT code's, gave the d states 1 to 9 points more of the valence edge, in one made the lowest empty state another band's, and moved the d states' centre up by up to 0.4 eV and the anion's p down by up to 0.6 in the five where those were compared, while another choice of orbitals often changes a share by 10 to 60% of itself."}, "notes": ["Our DFT code projects the states on free atoms' orbitals, made orthogonal by Löwdin's method, and our own script averages over energy, so counts and shares are approximate.", "A shell's centre is the mean energy of the middle 80% of its filled states, over all its element's atoms, and its marks are the means around their 10% and 90% points. Its count includes its share of the bonds, so a formally empty shell has one too.", "What a shell has below the lowest energy that is counted, as in the 2s bands of N, O and F, is left out, so its count can be short.", "Energies are from the valence-band top, and states are counted down to −12 eV, or −17 for Tl 6s. A shell may have gaps between its marks, so its centre is a mean and needn't be a level. Weight in a distant band can pull a mark far out, and the centre too.", "The U lowers the filled states of the shell that it acts on and raises the empty ones, so these figures depend on its size.", "The shares of the highest filled and the lowest empty state are means over any states that are degenerate with them. Those within 0.3 eV can differ, since a flatter band nearby can outweigh that state.", "The rest of the states lies in shells that aren't named, such as most elements' outer s, or in no orbital, as between the atoms. Most metals' empty p shells aren't projected on, so their neighbours' counts and shares take in part of that weight.", "These states are calculated without spin–orbit coupling, which would split Tl 6p.", "The remaining notes are on the crystal's structure and ground state.", "In our tests on oxides, the gap in r²SCAN with a U missed measured ones by 0.5 eV on average, and was about as often too wide as too narrow.", "r²SCAN+U can choose the wrong magnetic order, or give one to a crystal that really has none."], "caution": "The crystal's structure or ground state is in some doubt; see the notes after the results.", "structure": {"cell": {"a": 4.844, "c": 8.366}, "sites": [["Tl", "1a", 0, 0, 0], ["V", "1b", 0, 0, 0.5], ["S", "2d", "1/3", "2/3", 0.2975], ["O", "2d", "1/3", "2/3", 0.1236], ["O", "6g", 0.065, 0.3607, 0.3576]], "relaxed_in": "r²SCAN+U (U = 1 eV on V)", "starting_structure": "a calculated one from the Alexandria database"}, "values": {"filled_shells": {"Tl 6s": {"electrons_per_atom": 2.0, "centre_eV": -3.02, "lower_mark_eV": -5.3, "upper_mark_eV": -1.4}, "Tl 6p": {"electrons_per_atom": 0.4, "centre_eV": -4.71, "lower_mark_eV": -9.0, "upper_mark_eV": -2.3}, "V 3d": {"electrons_per_atom": 3.1, "centre_eV": -2.21, "lower_mark_eV": -7.6, "upper_mark_eV": -0.1}, "S 3p": {"electrons_per_atom": 1.2, "centre_eV": -7.53, "lower_mark_eV": -8.4, "upper_mark_eV": -4.8}, "O 2p": {"electrons_per_atom": 4.9, "centre_eV": -4.25, "lower_mark_eV": -8.4, "upper_mark_eV": -1.7}}, "shares_within_0.3_eV_of_the_valence_band_top_percent": {"V 3d": 71, "O 2p": 26, "the rest": 2}, "shares_within_0.3_eV_of_the_conduction_band_bottom_percent": {"V 3d": 84, "O 2p": 13, "S 3p": 1, "the rest": 1}, "shares_of_the_highest_filled_state_percent": {"V 3d": 68, "O 2p": 29, "the rest": 2}, "shares_of_the_lowest_empty_state_percent": {"V 3d": 87, "O 2p": 9, "S 3p": 2, "the rest": 2}, "other_spins_edge_below_the_valence_band_top_eV": 1.25, "other_spins_edge_above_the_conduction_band_bottom_eV": 1.3, "top_and_bottom_have_opposite_spins": false}, "ground_state": {"method": "r²SCAN+U", "program": "our DFT code", "energy_above_hull_meV_per_atom": 0, "magnetic_order": "ferromagnetic", "kind_of_order_is_decided_in_this_method": false}, "notes_on_the_results": {"notes": ["The remaining notes are on the crystal's structure and ground state.", "The magnetic order is undecided, since the lowest states are too close to rank with confidence.", "The electrons with a U may settle in several states, and this is the lowest that a search found in this cell."]}, "run_times": {"this_property": ["Our DFT code, r²SCAN+U single point with density of states (12 atoms, 108 k-points, 1,183-point k-mesh for the density of states, spin-polarised): 28 s on 16 vCPUs (Intel Xeon)."]}}